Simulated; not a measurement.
{"material": "Cmcm CrB(010) on P6₃/mmc WB₂(10-12)", "family": "joints between two conductors", "design": {"substrate": "WB2", "film": "CrB", "fit": 1}, "method": "One abrupt interface between two stoichiometric slabs in vacuum, at 0 K, with the film strained to the substrate. Indices are on the axes of each space group's standard setting. Each crystal was relaxed beforehand in r²SCAN+rVV10 in VASP. The learned potential PET-MAD ranked its faces and endings, and with D3 chose the arrangement, and but for magnetic metals and some other magnets set the film's thinning and inner displacements and each slab's far face, which DFT holds as they are. r²SCAN+rVV10 in our DFT code (PAW, 480 eV, dipole correction) relaxed up to 6 Å on each side of the interface, and the same atoms of each slab alone, for up to three pairs of endings. The values are those of the pair with the highest work of separation less the cost of its two cuts, which is the potential's less what the bare slabs gain in DFT.", "check_against_measurements": {"summary": "The works were compared with published values for 30 pairs. The 6 pairs of solid elements, whose values rest on estimated surface energies, were 0.27 J/m² off (root mean square), but the 24 of a metal on a carbide, nitride or boride, mostly measured as liquid drops and then raised by 28% (the median by which the solid metals' calculated surface energies exceed their liquids' measured surface tensions), were 1.3 J/m² too high on average, and their differences hardly beat predicting none (1.15 against 1.26 J/m²). The work functions of 41 faces, nearly all of elements, were 0.31 eV off, and 0.11 eV too low on average. Works between other compounds, and the distance, are unchecked. About a fifth of the library was added after this comparison: most of its magnets, ordered alloys and semimetals, every crystal of over 24 atoms, and those with Pr, Nd or a noble gas.", "properties": {"work of separation": {"bar": "missed, with an error in a change of 1.18 J/m², against a bar of 0.45 and 1.44 for predicting no change", "least_change_taken_as_resolved": "1.45 J/m²"}, "contact potential": {"bar": "missed, with an error in a change of 0.41 eV, against a bar of 0.30 and 0.82 for predicting no change", "least_change_taken_as_resolved": "0.45 eV"}}}, "warnings": ["Nothing tests how far the two crystals would react in time, or whether this interface could be grown. Other faces, endings or oxygen contents can give very different values."], "substrate": {"formula": "WB2", "space_group": "P6_3/mmc", "lattice_lengths_A": [3.006, 3.006, 13.93], "face": "(10-12)", "cells_in_the_ending": 1, "outer_planes_before_relaxing": "WB, WB₂ at 0.7 Å, WB₃ at 1.2 Å, B₂ at 1.7 Å", "on_the_relaxed_bare_face": "each element's outermost atom lies at a depth of 0.0 Å for B and 0.1 Å for W", "bare_work_function_eV": 4.76}, "film": {"formula": "CrB", "space_group": "Cmcm", "lattice_lengths_A": [2.905, 7.79, 2.899], "face": "(010)", "cells_in_the_ending": 1, "outer_planes_before_relaxing": "Cr, B at 0.6 Å, B at 1.6 Å, Cr at 2.3 Å", "on_the_relaxed_bare_face": "each element's outermost atom lies at a depth of 0.0 Å for Cr and 0.4 Å for B", "note": "The lattice lengths are the unstrained crystal's, and the bare levels the strained film's.", "bare_work_function_eV": 4.07}, "fit": "5 cells of CrB(010) on 1 of WB₂(10-12), with [100] along [1-210], in 44.7 Å² and 120 atoms; the film is strained by +3.5% and +2.6% in the plane and −1.2% along its normal", "values": {"work_of_separation_J_per_m2": 4.66, "shortest_distance_across_A": 2.1, "contact_potential_eV": -0.69}, "standard_errors": {}, "definitions": {"work_of_separation_J_per_m2": "The energy to part the interface into two relaxed slabs, with the film still strained.", "shortest_distance_across_A": "The shortest distance between an atom of the substrate and one of the film.", "contact_potential_eV": "The film's work function less the substrate's, on the bare faces that join."}, "search": ["the learned potential PET-MAD, with D3's dispersion, relaxed 32 placings of 2 pairs of endings, and has a work of separation of 5.17 J/m² for this one", "WB₂ ends, before relaxing and in one cell of its face, in WB, WB₂ at 0.7 Å, WB₃ at 1.2 Å, B₂ at 1.7 Å", "CrB ends, before relaxing and in one cell of its face, in Cr, B at 0.6 Å, B at 1.6 Å, Cr at 2.3 Å"], "other_endings": ["in the same DFT with CrB ending in B, Cr at 0.6 Å, Cr at 2.3 Å, B at 2.9 Å, which ranks 0.91 J/m² behind: contact potential +0.26 eV and work of separation 3.85 J/m², with a bare work function of 5.02 eV for CrB and B–B nearest across (its joined cell's furthest atom, of B, moved 0.73 Å)"], "bonding": "shortest distance across 2.10 Å (Cr–B, the film's atom first); contacts within 1.17 times their covalent radii and 0.7 Å of both atoms' shortest: Cr–B 15.7 per nm² at 2.10–2.51 Å, B–W 4.5 per nm² at 2.33–2.53 Å, Cr–W 15.7 per nm² at 2.55–2.91 Å", "structure": {"cell_A": [[3.006, 0.0, 0.0], [0.0, 14.871, 0.0], [0.0, 0.0, 35.84]], "symbols": "W B B B W B B W B B B W W B B B W B B W B B B W W B B B W B B W B B B W W B B B W B B W B B B W W B B B W B B W B B B W Cr B B Cr Cr B B Cr Cr B B Cr Cr B B Cr Cr B B Cr Cr B B Cr Cr B B Cr Cr B B Cr Cr B B Cr Cr B B Cr Cr B B Cr Cr B B Cr Cr B B Cr Cr B B Cr Cr B B Cr", "substrate_atoms": 60, "positions_from_the_learned_potential_A": [[3.0, 12.55, 6.56], [1.5, 14.2, 6.6], [1.5, 3.63, 7.19], [3.01, 10.49, 7.43], [0.0, 5.32, 7.35], [1.5, 7.04, 7.36], [0.0, 14.77, 7.03], [1.51, 1.43, 7.79], [1.5, 11.23, 7.64], [0.0, 3.16, 7.83], [0.0, 7.45, 8.05], [1.51, 9.16, 8.52], [1.5, 13.33, 8.82], [3.01, 0.2, 9.03], [3.0, 4.43, 9.4], [1.5, 11.26, 9.61], [1.5, 6.19, 9.63], [0.0, 7.95, 9.84], [1.5, 0.52, 9.86], [3.01, 2.32, 10.15], [3.0, 12.16, 10.15], [1.5, 4.09, 10.4], [1.5, 8.26, 10.67], [0.0, 10.06, 10.93], [0.0, 14.22, 11.25], [1.5, 1.14, 11.49], [1.5, 5.31, 11.78], [3.01, 12.14, 12.01], [0.0, 7.08, 12.05], [1.5, 8.88, 12.3], [0.0, 1.44, 12.3], [1.5, 3.24, 12.56], [1.5, 13.05, 12.6], [0.0, 5.0, 12.82], [0.0, 9.16, 13.09], [1.5, 10.97, 13.32], [1.5, 0.27, 13.69], [3.01, 2.06, 13.95], [3.0, 6.19, 14.23], [1.5, 13.05, 14.42], [1.5, 7.94, 14.47], [0.0, 9.76, 14.68], [1.5, 2.37, 14.78], [3.01, 4.12, 15.03], [3.01, 13.96, 14.99], [1.5, 5.87, 15.31], [1.5, 10.07, 15.47], [0.0, 11.86, 15.7], [0.0, 1.18, 16.15], [1.5, 2.92, 16.48], [1.5, 7.08, 16.68], [3.0, 13.97, 16.86], [0.0, 8.85, 16.78], [1.5, 10.57, 17.13], [3.01, 3.22, 17.27], [1.5, 4.96, 17.55], [1.5, 14.8, 17.38], [3.0, 6.84, 17.68], [0.0, 10.82, 17.96], [1.5, 12.66, 17.94], [0.0, 10.38, 29.28], [1.5, 8.89, 28.87], [1.5, 10.38, 27.79], [0.0, 8.89, 27.18], [1.5, 10.38, 25.57], [3.01, 8.89, 24.97], [3.01, 10.38, 23.96], [1.5, 8.88, 23.4], [0.0, 10.3, 21.83], [1.5, 8.86, 21.16], [1.5, 10.33, 20.26], [0.0, 8.9, 19.52], [0.0, 13.35, 29.28], [1.5, 11.87, 28.87], [1.5, 13.35, 27.79], [0.0, 11.87, 27.18], [1.5, 13.35, 25.57], [3.01, 11.87, 24.97], [3.01, 13.35, 23.96], [1.5, 11.87, 23.41], [3.01, 13.43, 21.75], [1.5, 11.85, 21.31], [1.5, 13.32, 20.17], [0.0, 11.8, 19.82], [0.0, 1.46, 29.28], [1.5, 14.84, 28.87], [1.5, 1.46, 27.79], [0.0, 14.84, 27.18], [1.5, 1.46, 25.57], [3.01, 14.84, 24.97], [3.01, 1.46, 23.96], [1.5, 14.86, 23.33], [0.0, 1.46, 21.62], [1.5, 0.0, 21.0], [1.5, 1.49, 19.98], [0.01, 14.78, 19.26], [0.0, 4.43, 29.28], [1.5, 2.94, 28.87], [1.5, 4.43, 27.79], [0.0, 2.94, 27.18], [1.5, 4.43, 25.57], [3.01, 2.94, 24.97], [3.01, 4.43, 23.96], [1.51, 2.94, 23.32], [0.0, 4.42, 21.72], [1.5, 2.96, 21.0], [1.5, 4.49, 20.02], [0.0, 3.06, 19.41], [0.0, 7.4, 29.28], [1.5, 5.92, 28.87], [1.5, 7.4, 27.79], [0.0, 5.92, 27.18], [1.5, 7.41, 25.57], [3.01, 5.92, 24.97], [3.01, 7.4, 23.96], [1.5, 5.91, 23.37], [3.01, 7.4, 21.78], [1.5, 5.93, 21.15], [1.5, 7.43, 20.15], [0.0, 5.98, 19.61]], "relaxed_positions_A": [[3.0, 12.55, 6.56], [1.5, 14.2, 6.6], [1.5, 3.63, 7.19], [3.01, 10.49, 7.43], [0.0, 5.32, 7.35], [1.5, 7.04, 7.36], [0.0, 14.77, 7.03], [1.51, 1.43, 7.79], [1.5, 11.23, 7.64], [0.0, 3.16, 7.83], [0.0, 7.45, 8.05], [1.51, 9.16, 8.52], [1.5, 13.33, 8.82], [3.01, 0.2, 9.03], [3.0, 4.43, 9.4], [1.5, 11.26, 9.61], [1.5, 6.19, 9.63], [0.0, 7.95, 9.84], [1.5, 0.52, 9.86], [3.01, 2.32, 10.15], [3.0, 12.16, 10.15], [1.5, 4.09, 10.4], [1.5, 8.26, 10.67], [0.0, 10.06, 10.93], [0.0, 14.22, 11.25], [1.5, 1.14, 11.49], [1.5, 5.31, 11.78], [3.01, 12.14, 12.01], [0.0, 7.08, 12.05], [1.5, 8.88, 12.3], [0.0, 1.44, 12.3], [1.5, 3.24, 12.56], [1.5, 13.05, 12.6], [0.0, 5.0, 12.82], [0.0, 9.16, 13.1], [1.5, 10.97, 13.34], [1.5, 0.28, 13.7], [3.01, 2.07, 13.94], [3.01, 6.19, 14.25], [1.5, 13.06, 14.43], [1.5, 7.94, 14.48], [0.0, 9.77, 14.71], [1.5, 2.38, 14.79], [3.01, 4.12, 15.04], [3.01, 13.96, 15.0], [1.5, 5.89, 15.3], [1.5, 10.06, 15.5], [0.0, 11.86, 15.72], [0.0, 1.21, 16.16], [1.5, 2.93, 16.49], [1.5, 7.08, 16.71], [3.01, 13.99, 16.88], [0.0, 8.87, 16.8], [1.5, 10.58, 17.16], [3.01, 3.22, 17.3], [1.5, 4.96, 17.56], [1.5, 14.83, 17.42], [3.01, 6.86, 17.71], [0.0, 10.8, 18.0], [1.5, 12.67, 17.95], [0.0, 10.4, 29.29], [1.5, 8.91, 28.89], [1.5, 10.4, 27.81], [0.0, 8.91, 27.2], [1.5, 10.4, 25.59], [3.01, 8.91, 24.99], [3.01, 10.4, 23.98], [1.5, 8.89, 23.4], [0.0, 10.29, 21.83], [1.5, 8.87, 21.15], [1.5, 10.35, 20.27], [0.0, 8.89, 19.56], [0.0, 13.37, 29.29], [1.5, 11.88, 28.89], [1.5, 13.37, 27.81], [0.0, 11.88, 27.2], [1.5, 13.37, 25.59], [3.01, 11.88, 24.99], [3.01, 13.37, 23.98], [1.5, 11.89, 23.42], [3.01, 13.48, 21.77], [1.5, 11.87, 21.31], [1.5, 13.33, 20.18], [0.0, 11.82, 19.83], [0.0, 1.47, 29.29], [1.5, 14.86, 28.89], [1.5, 1.47, 27.81], [0.0, 14.86, 27.2], [1.5, 1.47, 25.59], [3.01, 14.86, 24.99], [3.01, 1.47, 23.98], [1.5, 14.88, 23.34], [0.0, 1.46, 21.64], [1.5, 0.03, 20.99], [1.5, 1.5, 19.97], [0.0, 14.79, 19.26], [0.0, 4.45, 29.29], [1.5, 2.96, 28.89], [1.5, 4.45, 27.81], [0.0, 2.96, 27.2], [1.5, 4.45, 25.59], [3.01, 2.96, 24.99], [3.01, 4.45, 23.98], [1.5, 2.96, 23.34], [0.0, 4.43, 21.73], [1.5, 2.97, 21.02], [1.5, 4.5, 20.05], [0.0, 3.09, 19.45], [0.0, 7.42, 29.29], [1.5, 5.93, 28.89], [1.5, 7.42, 27.81], [0.0, 5.93, 27.2], [1.5, 7.42, 25.59], [3.01, 5.93, 24.99], [3.01, 7.42, 23.98], [1.5, 5.92, 23.38], [3.01, 7.42, 21.78], [1.5, 5.93, 21.16], [1.5, 7.44, 20.16], [0.0, 5.97, 19.62]], "largest_force_eV_per_A": 0.024}, "run_times": ["structure search with the learned potential PET-MAD and D3 (120 atoms): 232 s on 16 vCPUs (AMD EPYC).", "r²SCAN+rVV10 relaxation of a slab in our DFT code, 5 runs (60 to 120 atoms): 72 to 446 s each on 16 vCPUs (AMD EPYC).", "r²SCAN+rVV10 single point of a slab in our DFT code, 5 runs (60 to 120 atoms): 17 to 226 s each on 16 vCPUs (AMD EPYC, Intel Xeon)."]}